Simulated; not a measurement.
{"material": "Si₀.₆₂₅Ge₀.₃₇₅/Si on Ge(110)", "family": "junctions of silicon, germanium and tin", "design": {"substrate": "Ge", "face": "110", "first": "Si0.625Ge0.375", "second": "Si"}, "junction": "Si₀.₆₂₅Ge₀.₃₇₅/Si on Ge(110)", "substrate": "Ge", "face": "110", "method": "VASP. Each layer is strained to the substrate's lattice and relaxed in r²SCAN+rVV10. Its band edges are HSE06's, plus the shift that spin–orbit coupling gives the valence edge in r²SCAN. A superlattice of the two, relaxed in r²SCAN, lines them up. An alloy's conduction edge is the centre of its lowest unfolded valley. Its valence edge comes from the centre of its cell's three top levels, split again by the standard three-band formula, with its parents' calculated splitting under this strain and the cell's own strength of spin–orbit coupling.", "check_against_measurements": {"summary": "Against 19 measured junctions on (001), the barrier for holes missed by 0.10 eV on average, which passed narrowly. Most were measured by only one laboratory each, 17 have pure silicon as one side, and only three differ in tin, by up to 10%. The four barriers for electrons all join silicon to alloys with at most 35% germanium, so those in germanium-rich or tin alloys are unchecked, as are junctions of germanium with its tin alloys, the (110) face and the gaps.", "properties": {"barrier for holes": {"bar": "met", "least_change_taken_as_resolved": "0.2 eV"}, "barrier for electrons": {"bar": "missed, with only four measured junctions against the six needed, though those were 0.05 eV off on average", "least_change_taken_as_resolved": "0.2 eV"}}}, "limits": "The atoms are at rest and the interfaces abrupt. Each layer is taken as coherent and uniform, whether or not it could be grown so. This method's gaps are mostly too small, by up to about 0.3 eV in cubic III–V compounds, 0.5 in cubic II–VI ones and 0.9 in ZnO, so it can close a narrow gap that is really open. Against the centre of the top levels in cells of 256 atoms, in r²SCAN without spin–orbit coupling, an alloy's valence edge was mostly within 0.04 eV, but up to 0.12 too low in alloys of very unlike anions, whose highest, partly localised level lay up to 0.18 above it. The small cell also mixes the valleys, so the conduction edge can lie 0.3 eV above the cell's lowest level, and is then uncertain by about 0.1.", "definition": "A barrier is the step in energy that a carrier meets in passing from the first layer into the second, as the mean of the superlattice's two interfaces. For electrons it is the second layer's conduction edge less the first's, and for holes the first layer's valence edge less the second's.", "barriers_eV": {"HSE06": {"electrons": -0.221, "holes": 0.187}, "HSE06 with spin–orbit coupling": {"electrons": -0.221, "holes": 0.198}}, "alignment_as_calculated": "of type II, with electrons in the second layer and holes in the first, whose edges lie 0.65 eV apart, though its smaller barrier is near enough to zero for the method's error to change the type", "first_layer": {"material": "Si0.625Ge0.375", "cell": "one special quasirandom structure of 32 atoms", "unstrained_a_by_Vegards_law_A": 5.514, "mean_strain_in_plane_percent": 2.47, "strain_along_growth_axis_percent": -1.22, "mean_tensile_stress_in_plane_GPa": 5.0, "mean_bond_lengths_A": {"Ge–Ge": 2.467, "Si–Ge": 2.427, "Si–Si": 2.389}, "band_gap_eV": {"HSE06": 0.88, "HSE06 with spin–orbit coupling": 0.867}, "HSE06_valleys_above_conduction_edge_eV": {"Δ": [0.0, 0.0, 0.05], "X": [0.14, 0.12, 0.03], "L": [0.21, 0.21, 0.59, 0.59], "Γ": [1.25]}, "splitting_of_top_two_valence_bands_from_its_parents_under_this_strain_eV": 0.267, "small_cells_own_highest_level_above_the_valence_edge_eV": 0.008, "structure_before_relaxing": {"cell_A": [[7.99, 0.0, 0.0], [0.0, 11.3, 0.0], [0.0, 0.0, 7.685]], "symbols": ["Si", "Si", "Si", "Si", "Ge", "Si", "Si", "Si", "Si", "Si", "Si", "Ge", "Ge", "Si", "Ge", "Ge", "Si", "Si", "Si", "Si", "Ge", "Ge", "Ge", "Si", "Si", "Si", "Ge", "Ge", "Ge", "Ge", "Si", "Si"], "positions_A": [[0.0, 0.0, 0.961], [0.0, 1.412, 2.882], [1.998, 2.825, 2.882], [1.998, 4.238, 0.961], [0.0, 0.0, 4.803], [0.0, 1.412, 6.724], [1.998, 2.825, 6.724], [1.998, 4.238, 4.803], [0.0, 5.65, 0.961], [0.0, 7.062, 2.882], [1.998, 8.475, 2.882], [1.998, 9.888, 0.961], [0.0, 5.65, 4.803], [0.0, 7.062, 6.724], [1.998, 8.475, 6.724], [1.998, 9.888, 4.803], [3.995, 0.0, 0.961], [3.995, 1.412, 2.882], [5.993, 2.825, 2.882], [5.993, 4.238, 0.961], [3.995, 0.0, 4.803], [3.995, 1.412, 6.724], [5.993, 2.825, 6.724], [5.993, 4.238, 4.803], [3.995, 5.65, 0.961], [3.995, 7.062, 2.882], [5.993, 8.475, 2.882], [5.993, 9.888, 0.961], [3.995, 5.65, 4.803], [3.995, 7.062, 6.724], [5.993, 8.475, 6.724], [5.993, 9.888, 4.803]]}, "structure_after_relaxing": {"cell_A": [[7.99, 0.0, 0.0], [0.0, 11.3, 0.0], [0.0, 0.0, 7.703]], "symbols": ["Si", "Si", "Si", "Si", "Ge", "Si", "Si", "Si", "Si", "Si", "Si", "Ge", "Ge", "Si", "Ge", "Ge", "Si", "Si", "Si", "Si", "Ge", "Ge", "Ge", "Si", "Si", "Si", "Ge", "Ge", "Ge", "Ge", "Si", "Si"], "positions_A": [[0.005, 0.046, 0.972], [-0.007, 1.462, 2.863], [1.993, 2.814, 2.877], [1.989, 4.255, 0.967], [-0.023, 0.019, 4.806], [0.025, 1.44, 6.766], [1.97, 2.84, 6.751], [1.988, 4.2, 4.81], [-0.002, 5.636, 0.972], [0.026, 7.058, 2.862], [1.994, 8.416, 2.87], [1.991, 9.93, 1.002], [0.002, 5.626, 4.804], [-0.03, 7.051, 6.765], [1.97, 8.44, 6.758], [1.989, 9.868, 4.777], [3.992, 0.018, 0.992], [4.003, 1.458, 2.864], [5.997, 2.82, 2.872], [5.999, 4.277, 1.001], [4.02, -0.011, 4.786], [3.968, 1.443, 6.767], [6.02, 2.847, 6.756], [6.0, 4.222, 4.777], [3.996, 5.609, 0.992], [3.969, 7.054, 2.862], [5.997, 8.435, 2.897], [6.002, 9.938, 0.946], [3.99, 5.596, 4.784], [4.027, 7.053, 6.766], [6.02, 8.467, 6.733], [6.002, 9.874, 4.83]]}}, "second_layer": {"material": "Si", "cell": "four atoms", "unstrained_a_by_Vegards_law_A": 5.432, "mean_strain_in_plane_percent": 4.01, "strain_along_growth_axis_percent": -1.6, "mean_tensile_stress_in_plane_GPa": 8.1, "mean_bond_lengths_A": {"Si–Si": 2.403}, "band_gap_eV": {"HSE06": 0.846, "HSE06 with spin–orbit coupling": 0.845}, "HSE06_valleys_above_conduction_edge_eV": {"X": [0.17, 0.17, 0.0], "Δ": [0.0, 0.0, 0.06], "L": [0.55, 0.55, 1.02, 1.02], "Γ": [1.68]}, "r2SCAN_splitting_of_top_two_valence_bands_eV": 0.452, "structure_before_relaxing": {"cell_A": [[3.995, 0.0, 0.0], [0.0, 5.65, 0.0], [0.0, 0.0, 3.751]], "symbols": ["Si", "Si", "Si", "Si"], "positions_A": [[0.0, 0.0, 0.938], [0.0, 1.412, 2.814], [1.998, 2.825, 2.814], [1.998, 4.238, 0.938]]}, "structure_after_relaxing": {"cell_A": [[3.995, 0.0, 0.0], [0.0, 5.65, 0.0], [0.0, 0.0, 3.78]], "symbols": ["Si", "Si", "Si", "Si"], "positions_A": [[0.0, -0.016, 0.945], [-0.0, 1.428, 2.835], [1.998, 2.809, 2.835], [1.998, 4.253, 0.945]]}}, "superlattice_before_relaxing": {"cell_A": [[7.99, 0.0, 0.0], [0.0, 11.3, 0.0], [0.0, 0.0, 30.524]], "symbols": ["Si", "Si", "Si", "Si", "Ge", "Si", "Si", "Si", "Si", "Si", "Si", "Ge", "Ge", "Si", "Ge", "Ge", "Si", "Si", "Si", "Si", "Ge", "Ge", "Ge", "Si", "Si", "Si", "Ge", "Ge", "Ge", "Ge", "Si", "Si", "Si", "Si", "Si", "Si", "Ge", "Si", "Si", "Si", "Si", "Si", "Si", "Ge", "Ge", "Si", "Ge", "Ge", "Si", "Si", "Si", "Si", "Ge", "Ge", "Ge", "Si", "Si", "Si", "Ge", "Ge", "Ge", "Ge", "Si", "Si", "Si", "Si", "Si", "Si", "Si", "Si", "Si", "Si", "Si", "Si", "Si", "Si", "Si", "Si", "Si", "Si", "Si", "Si", "Si", "Si", "Si", "Si", "Si", "Si", "Si", "Si", "Si", "Si", "Si", "Si", "Si", "Si", "Si", "Si", "Si", "Si", "Si", "Si", "Si", "Si", "Si", "Si", "Si", "Si", "Si", "Si", "Si", "Si", "Si", "Si", "Si", "Si", "Si", "Si", "Si", "Si", "Si", "Si", "Si", "Si", "Si", "Si", "Si", "Si"], "positions_A": [[0.005, 0.046, 0.972], [7.983, 1.462, 2.863], [1.993, 2.814, 2.877], [1.989, 4.255, 0.967], [7.967, 0.019, 4.806], [0.025, 1.44, 6.766], [1.97, 2.84, 6.751], [1.988, 4.2, 4.81], [7.988, 5.636, 0.972], [0.026, 7.058, 2.862], [1.994, 8.416, 2.87], [1.991, 9.93, 1.002], [0.002, 5.626, 4.804], [7.96, 7.051, 6.765], [1.97, 8.44, 6.758], [1.989, 9.868, 4.777], [3.992, 0.018, 0.992], [4.003, 1.458, 2.864], [5.997, 2.82, 2.872], [5.999, 4.277, 1.001], [4.02, 11.289, 4.786], [3.968, 1.443, 6.767], [6.02, 2.847, 6.756], [6.0, 4.222, 4.777], [3.996, 5.609, 0.992], [3.969, 7.054, 2.862], [5.997, 8.435, 2.897], [6.002, 9.938, 0.946], [3.99, 5.596, 4.784], [4.027, 7.053, 6.766], [6.02, 8.467, 6.733], [6.002, 9.874, 4.83], [0.005, 0.046, 8.675], [7.983, 1.462, 10.566], [1.993, 2.814, 10.58], [1.989, 4.255, 8.67], [7.967, 0.019, 12.509], [0.025, 1.44, 14.469], [1.97, 2.84, 14.454], [1.988, 4.2, 12.513], [7.988, 5.636, 8.675], [0.026, 7.058, 10.565], [1.994, 8.416, 10.573], [1.991, 9.93, 8.705], [0.002, 5.626, 12.507], [7.96, 7.051, 14.468], [1.97, 8.44, 14.461], [1.989, 9.868, 12.48], [3.992, 0.018, 8.695], [4.003, 1.458, 10.567], [5.997, 2.82, 10.575], [5.999, 4.277, 8.704], [4.02, 11.289, 12.488], [3.968, 1.443, 14.47], [6.02, 2.847, 14.459], [6.0, 4.222, 12.48], [3.996, 5.609, 8.694], [3.969, 7.054, 10.565], [5.997, 8.435, 10.6], [6.002, 9.938, 8.648], [3.99, 5.596, 12.487], [4.027, 7.053, 14.469], [6.02, 8.467, 14.435], [6.002, 9.874, 12.533], [7.99, 11.284, 16.351], [7.99, 1.428, 18.241], [1.998, 2.809, 18.241], [1.998, 4.253, 16.351], [7.99, 11.284, 20.13], [7.99, 1.428, 22.02], [1.998, 2.809, 22.02], [1.998, 4.253, 20.13], [7.99, 11.284, 23.91], [7.99, 1.428, 25.8], [1.998, 2.809, 25.8], [1.998, 4.253, 23.91], [7.99, 11.284, 27.689], [7.99, 1.428, 29.579], [1.998, 2.809, 29.579], [1.998, 4.253, 27.689], [7.99, 5.634, 16.351], [7.99, 7.078, 18.241], [1.998, 8.459, 18.241], [1.998, 9.903, 16.351], [7.99, 5.634, 20.13], [7.99, 7.078, 22.02], [1.998, 8.459, 22.02], [1.998, 9.903, 20.13], [7.99, 5.634, 23.91], [7.99, 7.078, 25.8], [1.998, 8.459, 25.8], [1.998, 9.903, 23.91], [7.99, 5.634, 27.689], [7.99, 7.078, 29.579], [1.998, 8.459, 29.579], [1.998, 9.903, 27.689], [3.995, 11.284, 16.351], [3.995, 1.428, 18.241], [5.993, 2.809, 18.241], [5.993, 4.253, 16.351], [3.995, 11.284, 20.13], [3.995, 1.428, 22.02], [5.993, 2.809, 22.02], [5.993, 4.253, 20.13], [3.995, 11.284, 23.91], [3.995, 1.428, 25.8], [5.993, 2.809, 25.8], [5.993, 4.253, 23.91], [3.995, 11.284, 27.689], [3.995, 1.428, 29.579], [5.993, 2.809, 29.579], [5.993, 4.253, 27.689], [3.995, 5.634, 16.351], [3.995, 7.078, 18.241], [5.993, 8.459, 18.241], [5.993, 9.903, 16.351], [3.995, 5.634, 20.13], [3.995, 7.078, 22.02], [5.993, 8.459, 22.02], [5.993, 9.903, 20.13], [3.995, 5.634, 23.91], [3.995, 7.078, 25.8], [5.993, 8.459, 25.8], [5.993, 9.903, 23.91], [3.995, 5.634, 27.689], [3.995, 7.078, 29.579], [5.993, 8.459, 29.579], [5.993, 9.903, 27.689]]}, "superlattice_after_relaxing": {"cell_A": [[7.99, 0.0, 0.0], [0.0, 11.3, 0.0], [0.0, 0.0, 30.524]], "symbols": ["Si", "Si", "Si", "Si", "Ge", "Si", "Si", "Si", "Si", "Si", "Si", "Ge", "Ge", "Si", "Ge", "Ge", "Si", "Si", "Si", "Si", "Ge", "Ge", "Ge", "Si", "Si", "Si", "Ge", "Ge", "Ge", "Ge", "Si", "Si", "Si", "Si", "Si", "Si", "Ge", "Si", "Si", "Si", "Si", "Si", "Si", "Ge", "Ge", "Si", "Ge", "Ge", "Si", "Si", "Si", "Si", "Ge", "Ge", "Ge", "Si", "Si", "Si", "Ge", "Ge", "Ge", "Ge", "Si", "Si", "Si", "Si", "Si", "Si", "Si", "Si", "Si", "Si", "Si", "Si", "Si", "Si", "Si", "Si", "Si", "Si", "Si", "Si", "Si", "Si", "Si", "Si", "Si", "Si", "Si", "Si", "Si", "Si", "Si", "Si", "Si", "Si", "Si", "Si", "Si", "Si", "Si", "Si", "Si", "Si", "Si", "Si", "Si", "Si", "Si", "Si", "Si", "Si", "Si", "Si", "Si", "Si", "Si", "Si", "Si", "Si", "Si", "Si", "Si", "Si", "Si", "Si", "Si", "Si"], "positions_A": [[0.004, 0.038, 0.959], [7.984, 1.459, 2.85], [1.995, 2.815, 2.878], [1.999, 4.249, 0.97], [7.966, 0.02, 4.796], [0.026, 1.438, 6.758], [1.97, 2.838, 6.746], [1.987, 4.198, 4.808], [7.994, 5.626, 0.953], [0.025, 7.049, 2.846], [1.995, 8.414, 2.845], [1.999, 9.914, 0.952], [0.003, 5.625, 4.795], [7.959, 7.048, 6.758], [1.969, 8.439, 6.745], [1.988, 9.865, 4.758], [3.991, 0.042, 0.955], [4.002, 1.458, 2.85], [5.996, 2.824, 2.854], [5.992, 4.26, 0.958], [4.021, 11.286, 4.771], [3.967, 1.439, 6.755], [6.02, 2.845, 6.744], [6.001, 4.218, 4.764], [3.992, 5.63, 0.95], [3.971, 7.048, 2.846], [5.995, 8.434, 2.893], [5.992, 9.937, 0.941], [3.99, 5.592, 4.771], [4.027, 7.05, 6.755], [6.021, 8.465, 6.729], [6.004, 9.871, 4.827], [0.005, 0.045, 8.669], [7.983, 1.464, 10.557], [1.993, 2.815, 10.571], [1.989, 4.252, 8.662], [7.967, 0.018, 12.497], [0.023, 1.42, 14.467], [1.969, 2.827, 14.446], [1.988, 4.192, 12.508], [7.988, 5.632, 8.666], [0.026, 7.05, 10.559], [1.993, 8.41, 10.572], [1.991, 9.926, 8.699], [0.003, 5.624, 12.507], [7.959, 7.058, 14.465], [1.969, 8.456, 14.484], [1.989, 9.865, 12.481], [3.992, 0.017, 8.687], [4.003, 1.459, 10.557], [5.997, 2.822, 10.566], [5.998, 4.275, 8.692], [4.02, 11.288, 12.477], [3.969, 1.422, 14.47], [6.021, 2.835, 14.451], [6.0, 4.217, 12.476], [3.995, 5.606, 8.684], [3.968, 7.046, 10.559], [5.997, 8.429, 10.602], [6.001, 9.934, 8.649], [3.989, 5.595, 12.486], [4.028, 7.06, 14.467], [6.021, 8.483, 14.453], [6.002, 9.873, 12.533], [7.991, 11.294, 16.365], [7.99, 1.433, 18.254], [1.996, 2.81, 18.239], [1.988, 4.258, 16.348], [7.991, 11.285, 20.14], [7.99, 1.431, 22.028], [1.998, 2.812, 22.026], [1.999, 4.255, 20.132], [7.991, 11.287, 23.917], [7.991, 1.428, 25.809], [1.998, 2.809, 25.809], [1.998, 4.255, 23.918], [7.991, 11.286, 27.701], [7.993, 1.448, 29.582], [1.998, 2.823, 29.587], [1.998, 4.26, 27.695], [7.985, 5.644, 16.369], [7.992, 7.085, 18.256], [1.996, 8.461, 18.265], [1.99, 9.919, 16.399], [7.99, 5.635, 20.139], [7.991, 7.079, 22.028], [1.998, 8.461, 22.031], [1.999, 9.907, 20.148], [7.99, 5.637, 23.919], [7.991, 7.083, 25.806], [1.998, 8.464, 25.802], [1.998, 9.906, 23.916], [7.99, 5.635, 27.692], [7.992, 7.071, 29.584], [1.998, 8.445, 29.558], [1.998, 9.905, 27.69], [3.995, 11.263, 16.388], [3.996, 1.43, 18.254], [5.995, 2.807, 18.258], [6.0, 4.27, 16.393], [3.995, 11.288, 20.144], [3.996, 1.432, 22.032], [5.993, 2.813, 22.032], [5.992, 4.256, 20.143], [3.995, 11.287, 23.918], [3.996, 1.427, 25.809], [5.993, 2.809, 25.809], [5.993, 4.255, 23.922], [3.996, 11.286, 27.701], [3.993, 1.449, 29.578], [5.993, 2.822, 29.587], [5.993, 4.258, 27.694], [3.998, 5.613, 16.391], [3.993, 7.082, 18.255], [5.995, 8.46, 18.246], [6.002, 9.905, 16.357], [3.995, 5.638, 20.143], [3.995, 7.08, 22.032], [5.993, 8.461, 22.024], [5.992, 9.905, 20.134], [3.996, 5.637, 23.92], [3.996, 7.083, 25.806], [5.993, 8.464, 25.799], [5.993, 9.906, 23.911], [3.996, 5.635, 27.691], [3.994, 7.072, 29.581], [5.993, 8.444, 29.563], [5.993, 9.903, 27.691]]}, "run_times": ["r²SCAN+rVV10 relaxation of a strained layer in VASP, 2 runs (4 to 32 atoms): 96 to 647 s each on 16 vCPUs (AMD EPYC).", "r²SCAN and HSE06 levels of a strained layer in VASP, 2 runs (4 to 32 atoms): 27 to 1,225 s each on 16 vCPUs (Intel Xeon).", "r²SCAN levels of a strained layer, without and with spin–orbit coupling, in VASP, 2 runs (4 to 32 atoms): 29 to 613 s each on 16 vCPUs (AMD EPYC).", "r²SCAN relaxation of the superlattice in VASP (128 atoms): 711 s on 60 vCPUs (AMD EPYC)."]}